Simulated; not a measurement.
{"step": "cyclo[CH(SiI3)CHCHCHCH]* → cyclo[CH(SiI2)CHCHCHCH]* + I*", "face": "NiSi₂(111)", "about": "Part of a network of reactions for the thermal atomic layer deposition of NiSi2 on itself. The slab was cut from the crystal at rev-vdW-DF2's lattice (a = 5.437 Å), and is 10.9 Å thick, with its lowest 50% of atoms held and Si outermost. In rev-vdW-DF2 it had the lowest surface energy of 18 endings of 9 low-index faces that aren't polar, each in its smallest cell, at chemical potentials midway between those of the film's equilibria with its two neighbouring solids. In rev-vdW-DF2's tests of this slab with Cl, CO and an adatom, a finer k-mesh than the energies' moved an energy of adsorption by up to 0.02 eV (2.5%), a wider cell (where the site was the same) by 0.009 eV (1.1%), and more held layers by 0.01 eV (1.2%), where the percentages are of those energies' mean size.", "method": "Plane-wave PAW DFT in our DFT code. rev-vdW-DF2 made the structures and vibrations, from starts that learned potentials proposed, and r²SCAN+rVV10, optB88-vdW and RPBE are single points on those structures. optB88-vdW is close kin to rev-vdW-DF2, so their agreement shows little, and RPBE has no dispersion, so it binds large fragments too weakly. A star marks what is adsorbed. Each fragment is alone in its cell on a clean face, where a film that grows is crowded and rough. Energies are electronic, with no zero-point energy unless they say so. The slab is Ni36Si72, with its lowest 54 atoms held, in a cell of 1.15 nm² by 30 Å, with a dipole correction. Its k-mesh is 2×2 shifted for structures and 3×3 shifted for energies, which are extrapolated from a Gaussian smearing of 0.2 eV. Each energy had a search for lower electronic states. rev-vdW-DF2's also tested for a magnet, and the other methods have spin only where it found one. Wavenumbers are with the slab held still, so by the reduced mass the stretch of a bond to one of its atoms is too low, by up to about half where that atom is much the lighter. Reactants and products are each at their lowest found, and apart, from runs that aren't among those timed here. For a metal complex that any cycle doses, a whole silane, H2, O2, O3 and N2O, that is only among the forms in which it lands from the gas. Free molecules and solids were relaxed in rev-vdW-DF2 too, in cells and meshes of their own, and each method has one cutoff for them and the slab. Atoms count as bonded within 1.22 times the sum of their covalent radii plus 0.1 Å, and hollows of different stacking aren't told apart.", "search": "The learned potential PET-MAD began 18 scans and 40 guesses with the bonds half made, and refined the lowest, which it also tried at 24 other places. Another learned potential climbed from 32 copies of the lowest tops. DFT tried 3 of the lowest paths, and a lower one may exist. Moves between sites and conformers are taken to be faster than the step. One calculator jumped between all these structures, which is the likely cause of any warning on its trajectory's energy.", "known_errors": ["Against 15 barriers of small molecules on Ru, Rh, Ir and NiAl, derived from measurements (three are those of functionals that match molecular beams, one of them RPBE), the mean absolute error was 0.41 eV (46% of the mean size) in rev-vdW-DF2, 0.50 (55%) in r²SCAN+rVV10, 0.35 (39%) in optB88-vdW and 0.16 (18%) in RPBE. On average rev-vdW-DF2 put the 7 from the gas 0.56 eV (77%) too low, the 5 splittings on the surface 0.29 eV (31%) too low and the 3 recombinations 0.28 eV (22%) too high. In rev-vdW-DF2, 29 differences between them of over 0.2 eV (0.87 on average) were 58% off, and 86% had the right sign. So rev-vdW-DF2 missed our pass mark (0.2 eV and 25%, with differences under 50% off and 85% right in sign). RPBE met it. Trends between faces are barely tested. No measured case had a halogen, a precursor or a large ligand, or was on Mo or a silicide.", "A random 162 steps were searched again on PET-MAD alone, about three times as hard and from another seed. In rev-vdW-DF2 its top was over 0.1 eV lower (about 14% of a typical barrier) in 24, and that much higher in 11. Only 10 of the lower ones were converged saddles that lead to the products, and those were at most 0.5 eV lower.", "As a test of the program alone, VASP made r²SCAN+rVV10 single points on the same structures for 1099 steps of smaller fragments without spin. Its barriers differed from our DFT code's by a mean 0.004 eV (0.6% of their mean size), and by at most 0.03."], "outcome": "The top is a saddle that was converged on DFT's forces, with a negative curvature along its mode. DFT relaxations from its two sides gave the structures before and after it. Those could stop at 0.05 eV/Å, so either may be a shelf and no true minimum.", "top_above_the_reactants_eV": {"rev-vdW-DF2": 0.69, "r²SCAN+rVV10": 0.93, "optB88-vdW": 0.67, "RPBE": 0.92, "range": "0.26 eV, 32% of their mean size (0.26 eV without RPBE)"}, "top_above_the_free_molecule_eV": {"rev-vdW-DF2": -1.0, "r²SCAN+rVV10": -0.91, "optB88-vdW": -1.13, "RPBE": 0.8, "range": "1.93 eV, 201% of their mean size (0.22 eV without RPBE)", "signs": "differ, but only by RPBE's"}, "reaction_energy_eV": {"rev-vdW-DF2": -1.0, "r²SCAN+rVV10": -1.13, "optB88-vdW": -1.0, "RPBE": -0.76, "range": "0.37 eV, 38% of their mean size (0.13 eV without RPBE)", "signs": "agree"}, "rates": {"about": "By transition-state theory, at kT/h over the highest in free energy of the top and the two sides, with no tunnelling, diffusion or count of equivalent paths. Where two fragments meet, a constant is per site, and is to be multiplied by both coverages. The adsorbate's atoms vibrate harmonically on a rigid slab, with imaginary modes and those under 50 cm⁻¹ raised to that, which understates the entropy of what is loosely bound.", "°C": [200, 300, 400], "forward": {"rev-vdW-DF2_zero_point_change_to_the_top_eV": -0.04, "rev-vdW-DF2_prefactor_over_the_top_at_300_°C_per_s": "7.0e+12", "log10_rate_constant_per_s": {"rev-vdW-DF2": [5.8, 7.1, 8.0], "r²SCAN+rVV10": [3.3, 5.0, 6.2], "optB88-vdW": [6.1, 7.3, 8.2], "RPBE": [3.3, 5.0, 6.2], "range": [2.8, 2.3, 2.0], "range_without_RPBE": [2.8, 2.3, 2.0]}}, "backward": {"rev-vdW-DF2_zero_point_change_to_the_top_eV": -0.04, "rev-vdW-DF2_prefactor_over_the_top_at_300_°C_per_s": "8.4e+12", "log10_rate_constant_per_s": {"rev-vdW-DF2": [-4.7, -1.6, 0.6], "r²SCAN+rVV10": [-8.6, -4.8, -2.1], "optB88-vdW": [-4.4, -1.4, 0.8], "RPBE": [-4.6, -1.5, 0.7], "range": [4.2, 3.4, 2.9], "range_without_RPBE": [4.2, 3.4, 2.9]}}, "from_the_gas": {"about": "Of an ideal gas that is trapped at every collision, and then either leaves or takes this step, on 15 sites a nm².", "collisions_per_site_and_s_at_10_Pa": [3700.0, 3400.0, 3100.0], "log10_chance_per_collision": {"rev-vdW-DF2": [0.0, 0.0, -0.2], "r²SCAN+rVV10": [0.0, -0.1, -0.5], "optB88-vdW": [0.0, 0.0, 0.0], "RPBE": [-15.9, -14.3, -13.2], "range": [15.9, 14.3, 13.2], "range_without_RPBE": [0.0, 0.1, 0.5]}}}, "in_rev-vdW-DF2": {"apart": {"cyclo[CH(SiI3)CHCHCHCH]*": "C to 1 Si (×2)", "I*": "I to 1 Si", "cyclo[CH(SiI2)CHCHCHCH]*": "Si to 1 Si; C to 1 Si (×2)"}, "along_the_path": {"before": {"eV_against_the_top_on_the_structures_mesh": -0.71, "parting_Si2–I4_Å": 2.47, "bonded": "C to 1 Si (×2)"}, "top": {"eV_against_the_top_on_the_structures_mesh": 0.0, "parting_Si2–I4_Å": 3.22, "bonded": "I to 1 Si; C to 1 Si (×2)"}, "after": {"eV_against_the_top_on_the_structures_mesh": -0.28, "parting_Si2–I4_Å": 5.25, "bonded": "I to 1 Si (×3); C to 1 Si (×2)"}}, "at_the_top": {"bonds_to_the_slab_Å": {"I4–Si(s)": [2.61], "C7–Si(s)": [2.01], "C13–Si(s)": [2.06]}, "own_bonds_Å": {"I1–Si2": 2.6, "Si2–I3": 2.52, "Si2–C5": 1.97, "C5–C7": 1.53, "C7–C9": 1.49, "C9–C11": 1.36, "C5–C13": 1.53, "C11–C13": 1.48}, "bader_charge_e": -1.34, "bader_charges_e": {"I1": -0.38, "Si2": 1.22, "I3": -0.42, "I4": -0.34, "C5": -0.56, "C7": -0.51, "C9": -0.05, "C11": -0.04, "C13": -0.45}, "work_function_eV": {"clean": 4.74, "with_it": 5.13}, "largest_move_of_a_slab_atom_Å": 0.21, "wavenumbers_cm-1": "24i 19 24 32 38 43 55 78 92 123 133 192 221 258 272 315 329 457 604 656 729 756 775 866 879 909 960 995 1013 1054 1085 1092 1141 1198 1234 1318 1514 2812 2947 2970 3089 3107", "structure_Å": "I1 0.00 0.00 2.98; Si2 -2.47 0.09 3.76; I3 -2.71 -1.50 5.70; I4 -3.00 3.06 2.62; C5 -3.32 -0.72 2.18; H6 -2.63 -0.29 1.43; C7 -4.76 -0.22 2.01; H8 -5.01 0.71 2.53; C9 -5.57 -1.40 2.42; H10 -6.64 -1.34 2.64; C11 -4.81 -2.52 2.50; H12 -5.18 -3.51 2.77; C13 -3.41 -2.25 2.11; H14 -2.64 -2.80 2.67; Si(s) -3.00 3.67 0.09; Si(s) -4.93 0.29 0.07; Si(s) -3.07 -2.83 0.17"}}, "notes": ["cyclo[CH(SiI3)CHCHCHCH]* is taken as it lands from the gas, with no full bond from its Si to the slab. A form with one may be much lower, and may be the one in which it lands on another face."], "run_times": ["a search for a fragment's poses with the learned potential PET-MAD (122 atoms): 1,212 s on 16 vCPUs (AMD EPYC).", "a search for a step's saddles with the learned potential PET-MAD (122 atoms): 1,214 s on 16 vCPUs (AMD EPYC).", "rev-vdW-DF2 search for a saddle and its ends in our DFT code, with the learned potential PET-MAD choosing the steps (122 atoms): 1,486 s on 16 vCPUs (Intel Xeon).", "rev-vdW-DF2 relaxation of a slab in our DFT code (108 atoms): 33 s on 16 vCPUs (AMD EPYC).", "rev-vdW-DF2 single point on a slab in our DFT code, with a search for lower electronic states, 3 runs (108 to 122 atoms): 26 to 431 s each on 16 vCPUs (AMD EPYC).", "r²SCAN+rVV10 single point on a slab in our DFT code, with a search for lower electronic states, 2 runs (108 to 122 atoms): 154 to 1,019 s each on 16 vCPUs (AMD EPYC, Intel Xeon).", "optB88-vdW single point on a slab in our DFT code, with a search for lower electronic states, 2 runs (108 to 122 atoms): 47 to 154 s each on 16 vCPUs (AMD EPYC, Intel Xeon).", "RPBE single point on a slab in our DFT code, with a search for lower electronic states, 2 runs (108 to 122 atoms): 34 to 77 s each on 16 vCPUs (AMD EPYC, Intel Xeon).", "searches for saddles and their ends with a learned potential, and not DFT (122 atoms): 8 s on one shared H100.", "rev-vdW-DF2 force constants of an adsorbate by finite differences in our DFT code, 3 runs (122 atoms): 555 to 1,513 s each on 16 vCPUs (AMD EPYC, Intel Xeon)."]}